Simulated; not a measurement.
{"formula": "ZrTiMn4", "space_group": "C2/m", "property": "orbital make-up of the electronic states", "method": {"name": "r²SCAN, with Löwdin's projections of the states", "program": "our DFT code", "known_error": "In our tests on 61 crystals, our DFT code and VASP agreed within 0.05 eV on a centre and 1 point on a share nine times in ten, but another choice of orbitals often changes a share by 10 to 60% of itself, and typically moves a centre by 0.1 eV, or by 0.3 for an early metal's d and 0.7 for a metal's p."}, "notes": ["Our DFT code projects the states on free atoms' orbitals, made orthogonal by Löwdin's method, and our own script averages over energy, so counts and shares are approximate.", "A shell's centre is the mean energy of the middle 80% of its filled states, over all its element's atoms, and its marks are the means around their 10% and 90% points. Its count includes its share of the bonds, so a formally empty shell has one too.", "Energies are from the Fermi level, and states are counted down to −12 eV, or −17 for Zr 4d and Ti 3d. A shell may have gaps between its marks, so its centre is a mean and needn't be a level. Weight in a distant band can pull a mark far out, and the centre too.", "Densities of states are of both spins, and are converged to about 5%, except beside narrow peaks and in dips. Those at the Fermi level are averaged over about 0.1 eV, so beside a steep edge they take in its tail.", "The rest of the states lies in shells that aren't named, such as most elements' outer s, or in no orbital, as between the atoms. Most metals' empty p shells aren't projected on, so their neighbours' counts and shares take in part of that weight.", "The remaining notes are on the crystal's structure and ground state.", "A non-collinear magnetic order, of which none was calculated, may be lower.", "r²SCAN can give a metal moments that are too large, or that the real one lacks, and can choose the wrong order.", "r²SCAN's large moments on Mn made several metals' volumes over 5% too large in our tests."], "caution": "The crystal's structure or ground state is in some doubt; see the notes after the results.", "values": {"filled_shells": {"Zr 4d": {"electrons_per_atom": 3.3, "centre_eV": -1.74, "lower_mark_eV": -4.0, "upper_mark_eV": -0.4}, "Ti 3d": {"electrons_per_atom": 2.9, "centre_eV": -1.37, "lower_mark_eV": -3.6, "upper_mark_eV": -0.3}, "Mn 3d": {"electrons_per_atom": 5.7, "centre_eV": -2.78, "lower_mark_eV": -4.0, "upper_mark_eV": -0.8}}, "states_at_the_fermi_level_per_eV_per_atom": 0.52, "mean_states_per_eV_per_atom_in_ranges_from_the_fermi_level": {"−1.5 to 0 eV": 1.06, "−0.3 to 0 eV": 0.7, "0 to 0.3 eV": 0.49, "0 to 1.5 eV": 1.14}, "shares_at_the_fermi_level_percent": {"Mn 3d": 43, "Ti 3d": 18, "Zr 4d": 16, "the rest": 23}, "states_at_the_fermi_level_per_eV_per_atom_of_its_element": {"Zr 4d": 0.5, "Ti 3d": 0.57, "Mn 3d": 0.34}}, "structure": {"cell": {"a": 8.752, "b": 5.193, "c": 8.153, "beta": 90.05}, "sites": [["Zr", "4i", 0.3415, 0, 0.076], ["Ti", "4i", 0.3452, 0, 0.437], ["Mn", "2a", 0, 0, 0], ["Mn", "2c", 0, 0, 0.5], ["Mn", "4i", 0.1728, 0, 0.7419], ["Mn", "8j", 0.0884, 0.2535, 0.2586]], "relaxed_in": "r²SCAN", "starting_structure": "a calculated one from the Materials Project"}, "ground_state": {"method": "r²SCAN", "program": "our DFT code", "energy_above_hull_meV_per_atom": 9, "magnetic_order": "antiferromagnetic"}, "notes_on_the_results": {"notes": ["Within 1.5 eV of the Fermi level the density of states, per eV and atom and averaged over about 0.1 eV, is highest (1.75) at −0.65 eV. It stays above half of that from −1.13 to −0.23 eV. Within 1.5 eV of the Fermi level it is lowest (0.47) at +0.20 eV.", "The remaining notes are on the crystal's structure and ground state.", "The crystal's relaxation began in space group P-3m1 with 12 atoms in the primitive cell, and didn't keep that symmetry.", "Against the structure on which the magnetic orders were first compared, the lowest one's relaxation strains the crystal by up to 2.7% and shifts atoms by up to 0.13 Å."]}, "run_times": {"this_property": ["Our DFT code, r²SCAN single point with density of states (24 atoms, 140 k-points, 832-point k-mesh for the density of states, spin-polarised): 10 min on 16 vCPUs (AMD EPYC)."]}}